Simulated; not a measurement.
{"series": "Selective deposition: a molecule's loss from a layer of aniline on bare Co(0001), by each co-reactant", "what_changes": "the co-reactant", "about": "These values are gathered from the members' own records, and the series may have further members that aren't given here. A pair of members is compared in the methods that have both. The methods disagree on it if two put it in opposite orders, each by more than any stated margin, and it's otherwise too close to tell if one is within that margin. Signs are counted likewise. A percentage is null where the mean size is within the margin. Agreement between methods doesn't show that they're right.", "quantities": [{"quantity": "the energy of the fastest reaction's top, from the reactants, in eV", "methods_and_checks": ["Each member is the first loss from one small, full layer, of a molecule from its better-held half (or of the nearest pairs, for a disulfide). A molecule's going back as it came is left out of the losses by heat. Which sorts were searched depends on what lies near those molecules, such as a proton of the face's, so a difference between members may be their packings' doing. A lower path, or another reaction altogether, may exist. Plane-wave PAW DFT on slabs in the DFT code. Learned potentials proposed the structures, r²SCAN+rVV10 converged them, and any other method is a single point on those. Energies have no zero-point terms. The fastest of the searched reactions is taken for each member, by transition-state theory at 250 °C and 10 Pa, so its sort can change along the series. No rate can exceed the gas's collisions with a site. A star marks what is bound to the surface, and an amorphous face is one small patch, whose sites may not be typical. A product can fall back until its by-product leaves, or until a further step uses it up, which is assumed to take a second. An H atom that splits off an arriving molecule on a metal is assumed not to return. This method's transition states missed our check against measurements: r²SCAN+rVV10 put 18 of 19, mostly of small molecules on silicon and metals, lower against the gas than experiments do, and was off by 0.38 eV on average (76% of their mean size, or 3.7 decades in a rate at 250 °C), and rev-vdW-DF2 by 0.30 eV (59%). A second check judged r²SCAN+rVV10's mean errors by pass marks that we fixed beforehand. Its measurements are mostly of small molecules, and its desorptions mostly of weakly bound ones, near 200 K. The 55 free-energy barriers to desorption from metals were 22% off, mostly too high, which passes, but is no better than guessing one value for all (rev-vdW-DF2 was 30% off, mostly too low, and misses). Without Au and Ag r²SCAN+rVV10's error is 32%, which would miss. The 31 on bare oxides and graphite were 18% off, which passes (rev-vdW-DF2 was 29% off, and misses). The 20 prefactors of desorption were 1.5 decades off, mostly too high, which only just passes, but is no better than guessing one value for all. The 16 free-energy barriers to a first reaction on metals were 26% off, mostly too low, which misses (rev-vdW-DF2 was 26% off, mostly too low, and misses). The 14 free-energy barriers to a layer's decomposition on metals were 51% off, mostly too high, which misses, and is no better than guessing one value for all (rev-vdW-DF2 was 50% off, and misses). The worst was four times too high, in a perfect layer that left its fragments no free site, and 3 more layers gave no value. The 10 chances that a precursor reacts at a collision were 4.2 decades off, too high in 8, which misses, and is no better than guessing one value for all (rev-vdW-DF2 was 4.0 decades off, too high in 8, and misses). About half of those references are our estimates from the dose that saturates a face, whereas the calculation is for its best site. The 12 chances that H₂ or CH₄ reacts at a collision with a metal were 1.6 decades off, too high in 12, which passes (rev-vdW-DF2 was 1.0 decades off, too high in 10, and passes). The 43 full layers' densities were 27% off, which misses. On metals the outcome was right for 42 of 43 molecules that react on heating, and 18 of 27 that leave whole, which misses. Another 5 of its slowest cases hadn't ended. No rate was checked for a precursor of Mo, Ru or Hf, on a native oxide, or for any precursor on a layer. These are calculated steps on ideal slabs, and no forecast of whether or where a film grows, even where the methods agree. A rule that we built on such steps called 22 of 50 published cases of selective deposition rightly (44%), where always saying “no selectivity” gets 25."], "members": [{"member": "H₂ [hydrogen]", "note": "C₆H₆N* + H₂ → aniline + H*. Its cell is the wider one. The layer is crowded, in that its weakest molecule gains 0.4 eV less than a lone one in r²SCAN+rVV10. Any one molecule's loss can relieve that, so a fast loss may only thin the layer. ", "r²SCAN+rVV10": 0.36, "rev-vdW-DF2": 0.34}]}, {"quantity": "the fastest reaction's effective free-energy barrier G at 250 °C and 10 Pa, in eV, such that its rate for a site is (kT/h) exp(−G/kT)", "methods_and_checks": ["Each member is the first loss from one small, full layer, of a molecule from its better-held half (or of the nearest pairs, for a disulfide). A molecule's going back as it came is left out of the losses by heat. Which sorts were searched depends on what lies near those molecules, such as a proton of the face's, so a difference between members may be their packings' doing. A lower path, or another reaction altogether, may exist. Plane-wave PAW DFT on slabs in the DFT code. Learned potentials proposed the structures, r²SCAN+rVV10 converged them, and any other method is a single point on those. Energies have no zero-point terms. The fastest of the searched reactions is taken for each member, by transition-state theory at 250 °C and 10 Pa, so its sort can change along the series. No rate can exceed the gas's collisions with a site. A star marks what is bound to the surface, and an amorphous face is one small patch, whose sites may not be typical. A product can fall back until its by-product leaves, or until a further step uses it up, which is assumed to take a second. An H atom that splits off an arriving molecule on a metal is assumed not to return. This method's transition states missed our check against measurements: r²SCAN+rVV10 put 18 of 19, mostly of small molecules on silicon and metals, lower against the gas than experiments do, and was off by 0.38 eV on average (76% of their mean size, or 3.7 decades in a rate at 250 °C), and rev-vdW-DF2 by 0.30 eV (59%). A second check judged r²SCAN+rVV10's mean errors by pass marks that we fixed beforehand. Its measurements are mostly of small molecules, and its desorptions mostly of weakly bound ones, near 200 K. The 55 free-energy barriers to desorption from metals were 22% off, mostly too high, which passes, but is no better than guessing one value for all (rev-vdW-DF2 was 30% off, mostly too low, and misses). Without Au and Ag r²SCAN+rVV10's error is 32%, which would miss. The 31 on bare oxides and graphite were 18% off, which passes (rev-vdW-DF2 was 29% off, and misses). The 20 prefactors of desorption were 1.5 decades off, mostly too high, which only just passes, but is no better than guessing one value for all. The 16 free-energy barriers to a first reaction on metals were 26% off, mostly too low, which misses (rev-vdW-DF2 was 26% off, mostly too low, and misses). The 14 free-energy barriers to a layer's decomposition on metals were 51% off, mostly too high, which misses, and is no better than guessing one value for all (rev-vdW-DF2 was 50% off, and misses). The worst was four times too high, in a perfect layer that left its fragments no free site, and 3 more layers gave no value. The 10 chances that a precursor reacts at a collision were 4.2 decades off, too high in 8, which misses, and is no better than guessing one value for all (rev-vdW-DF2 was 4.0 decades off, too high in 8, and misses). About half of those references are our estimates from the dose that saturates a face, whereas the calculation is for its best site. The 12 chances that H₂ or CH₄ reacts at a collision with a metal were 1.6 decades off, too high in 12, which passes (rev-vdW-DF2 was 1.0 decades off, too high in 10, and passes). The 43 full layers' densities were 27% off, which misses. On metals the outcome was right for 42 of 43 molecules that react on heating, and 18 of 27 that leave whole, which misses. Another 5 of its slowest cases hadn't ended. No rate was checked for a precursor of Mo, Ru or Hf, on a native oxide, or for any precursor on a layer. These are calculated steps on ideal slabs, and no forecast of whether or where a film grows, even where the methods agree. A rule that we built on such steps called 22 of 50 published cases of selective deposition rightly (44%), where always saying “no selectivity” gets 25."], "members": [{"member": "H₂ [hydrogen]", "note": "C₆H₆N* + H₂ → aniline + H*. In r²SCAN+rVV10 that rate is 10^-1.2 s⁻¹. Its cell is the wider one. The layer is crowded, in that its weakest molecule gains 0.4 eV less than a lone one in r²SCAN+rVV10. Any one molecule's loss can relieve that, so a fast loss may only thin the layer. ", "r²SCAN+rVV10": 1.48, "rev-vdW-DF2": 1.46, "optB88-vdW": 1.5}]}]}